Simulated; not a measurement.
{"formula": "TlGdSe2", "space_group": "R-3m", "property": "pair of antisites", "of": {"defect": "Gd and Tl on each other's sites", "charge": 0}, "method": {"name": "r²SCAN+rVV10 supercell, relaxed in a fixed cell", "program": "dft", "known_error": "It wasn't checked against measurement; in our tests larger cells changed it by up to 0.52 eV, and may change it by more where the two atoms aren't neighbours or leave their sites."}, "notes": ["Two nearby atoms of unlike elements, from among Gd and Tl, were exchanged in an antiferromagnetic supercell of 64 atoms that repeats every 11.1 Å, and all atoms were relaxed in the fixed cell.", "Only the neutral defect was calculated, though in a crystal with a gap a charged one may cost less.", "The values leave out spin–orbit coupling.", "The remaining notes are on the crystal's structure and ground state.", "The gap in r²SCAN+rVV10 is typically 20 to 30% too narrow, by our tests.", "r²SCAN+rVV10 can choose the wrong magnetic order, or give one to a crystal that really has none."], "caution": "Some of these results are doubtful; see the notes after them.", "values": {"energy_to_exchange_two_nearby_atoms_eV": 1.89}, "structure": {"cell": {"a": 4.182, "c": 23.038}, "sites": [["Tl", "3a", 0, 0, 0], ["Gd", "3b", 0, 0, 0.5], ["Se", "6c", 0, 0, 0.236]], "relaxed_in": "r²SCAN+rVV10", "starting_structure": "a calculated one from the Materials Project"}, "ground_state": {"method": "r²SCAN+rVV10", "program": "dft", "energy_above_hull_meV_per_atom": 0, "magnetic_order": "antiferromagnetic"}, "notes_on_the_results": {"notes": ["The pair is Gd–Tl (4.54 Å), whose exchange takes 1.89 eV.", "The mean distance to the atoms that were nearest to each site goes from 2.89 to 3.14 Å with Tl on Gd's site (6 Se) and from 3.30 to 3.01 Å with Gd on Tl's site (6 Se, which end at 2.93 to 3.09 Å).", "The exchanged atoms' moments: Gd +7.0 μB, against +7.0 on its own site. Each is counted in a sphere whose size follows the atom's shortest bond, so part of a change can come from that. The crystal's gap in r²SCAN+rVV10 is 1.46 eV, and the swap leaves 7.0 empty states in it, about 0.9 eV above the valence band. Further empty levels lie down to about 0.1 eV under the conduction band.", "One Se lies 7.4 Å away, about as far as the supercell reaches, yet its bond to one Tl, which is 4.5 Å from the defect, goes from 3.30 to 3.43 Å. So the distortion may be that of the defect and its copies together, and a lone one's may differ. A learned potential (PET-OMat) gave DFT its first guess, and found no other low minimum by pushing the atoms around this pair, leaving aside any in which it goes back.", "The remaining notes are on the crystal's structure and ground state.", "In rougher runs, whose k-points may differ, another magnetic order lies only 0.5 meV per Gd above the one that is given, and has a gap in r²SCAN+rVV10 that is about 0.5 eV wider."]}, "run_times": {"this_property": ["The learned potential PET-OMat, relaxations of a supercell with an antisite pair (64 atoms, 1 defect position): 27 s on 16 vCPUs (Intel Xeon).", "r²SCAN+rVV10 relaxation in a fixed cell, 2 runs (64 atoms, 4 k-points, spin-polarised): 1.7 min (4 steps) and 1.7 min (5 steps) on 16 vCPUs.", "r²SCAN+rVV10 single point, 3 runs (spin-polarised): from 11 s (8 atoms, 96 k-points) to 2.2 min (64 atoms, 12 k-points) on 16 vCPUs (AMD EPYC), summing to 3.2 min.", "r²SCAN+rVV10 single point (8 atoms, 32 k-points, spin-polarised): 18 s on 4 vCPUs (Intel Xeon).", "Together these used 1.9 vCPU-hours.", "Its runs, timed or not, include those on the perfect crystal."]}}